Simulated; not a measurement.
{"formula": "Y3PtGa3", "space_group": "C2/m", "property": "plasma frequency and Fermi velocity", "method": {"name": "r²SCAN", "program": "The DFT code and BoltzTraP2 26.3.1", "known_error": "In our tests on 28 metals, its plasma frequencies missed the measured ones by 13% in the median and were mostly too high, most of all in the magnets Fe and FeSn, at 1.7 and 2.6 times the measured."}, "notes": ["BoltzTraP2 interpolated the bands from 1564 irreducible k-points. The sums over the Fermi surface are at 300 K, without spin–orbit coupling. The plasma frequency is Drude's, unscreened. All electrons are taken to have one mean free path λ, which isn't calculated. Correlations that make electrons heavier are left out."], "structure": {"cell": {"a": 10.664, "b": 4.321, "c": 14.245, "beta": 109.63}, "sites": [["Y", "4i", 0.0332, 0, 0.382], ["Y", "4i", 0.1049, 0, 0.9241], ["Y", "4i", 0.2393, 0, 0.2338], ["Pt", "4i", 0.2518, 0, 0.613], ["Ga", "4i", 0.3611, 0, 0.4628], ["Ga", "4i", 0.3915, 0, 0.9243], ["Ga", "4i", 0.4711, 0, 0.7705]], "relaxed_in": "r²SCAN", "starting_structure": "a calculated one from the Alexandria database"}, "values": {"plasma_frequency_eV": 2.68, "rms_fermi_velocity_1e5_m_per_s": 3.55, "resistivity_times_mean_free_path_1e-16_ohm_m2": 27.0, "lowest_plasma_frequency_eV": 1.77, "highest_plasma_frequency_eV": 3.71, "resistivity_times_mean_free_path_along_best_axis_1e-16_ohm_m2": 15.3, "resistivity_times_mean_free_path_along_worst_axis_1e-16_ohm_m2": 49.2}, "ground_state": {"method": "r²SCAN", "program": "dft", "energy_above_hull_meV_per_atom": 14, "magnetic_order": "none"}, "notes_on_the_results": {"notes": ["The plasma frequency is 3.71 eV along b, 2.16 at 6° from a and 1.77 at 6° from the normal to the ab plane, with a root mean square of 2.68. On their own k-mesh, these sums have 0.48 states per eV and atom at the Fermi level.", "The resistivity times λ is 15.3 × 10⁻¹⁶ Ω m² along b, 39.1 along a and 49.2 normal to the ab plane, with a harmonic mean of 27.0."]}, "run_times": {"this_property": ["r²SCAN single point with band energies, 8 runs (14 atoms, 144 k-points): from 13 s (bands at 82 k-points) to 47 s (bands at 782 k-points) on 16 vCPUs (AMD EPYC), summing to 4.8 min.", "BoltzTraP2, band interpolation and Boltzmann transport, 4 runs (14 atoms, 11 bands): from 3 s (82 irreducible k-points) to 10 s (1,564 irreducible k-points) on 4 vCPUs, summing to 21 s.", "Together these used 78 vCPU-minutes."]}}